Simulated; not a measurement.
{"formula": "K2Pd3Se4", "space_group": "Fddd", "property": "Bader charges", "method": {"name": "r²SCAN+rVV10, with Bader's analysis of the density", "program": "our DFT code", "known_error": "In our tests on over 100 crystals, our DFT code's and VASP's mean charges of an element differed by 0.01 e in the median, and by about 0.3 e at most, in perchlorates, where our DFT code's match a calculation with all the electrons."}, "notes": ["A Bader charge is not an oxidation state: in a salt it's usually smaller, and in an alloy it also counts how the atoms share the space.", "Our own script averages the atoms' charges, and gives any maximum of the density on a bond between two like atoms of a non-metal or metalloid to those atoms."], "caution": "The crystal's structure or ground state is in some doubt; see the notes after the results.", "structure": {"origin_choice": 2, "cell": {"a": 6.32, "b": 10.888, "c": 25.973}, "sites": [["K", "16g", 0.125, 0.125, 0.5513], ["Pd", "8a", 0.125, 0.125, 0.125], ["Pd", "16g", 0.125, 0.125, 0.3741], ["Se", "32h", 0.1189, 0.2922, 0.0609]], "relaxed_in": "r²SCAN+rVV10", "starting_structure": "a calculated one from the Materials Project"}, "values": {"mean_charges_e": {"K": 0.82, "Pd": 0.07, "Se": -0.46}, "mean_basin_volumes_Å3": {"K": 22.0, "Pd": 20.5, "Se": 29.5}}, "ground_state": {"method": "r²SCAN+rVV10", "program": "our DFT code", "energy_above_hull_meV_per_atom": 0, "magnetic_order": "none"}, "notes_on_the_results": {"notes": ["The remaining notes are on the crystal's structure and ground state.", "An estimate puts this formula's other structure higher. It rests on a stored DFT result in our DFT code's r²SCAN, shifted by a fit to the scale of our DFT code's r²SCAN+rVV10. Only the shift depends on a structure that a learned potential relaxed.", "At its size, the gap in r²SCAN+rVV10 is typically 20 to 40% too narrow, by our tests, and can be under half the real one."]}, "run_times": {"this_property": ["Our DFT code, r²SCAN+rVV10 single point with Bader charges (18 atoms, 96 k-points): 24 s on 16 vCPUs (AMD EPYC)."]}}